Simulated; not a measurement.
{"formula": "C6H9N15O4", "space_group": "P-1", "property": "refractive index and optical absorption", "method": {"name": "r²SCAN+rVV10 by independent particles, moved to HSE06's gap, without excitons, local fields, phonons or spin–orbit coupling", "program": "dft", "known_error": "In our tests on three crystals of molecules or rare-gas atoms the refractive index was 6 to 9% too high, partly because their relaxed cells are denser than the measured ones."}, "notes": ["Local fields, which are strong in a molecule or a molecular ion, would lower the index most along its bonds, and can halve the birefringence, though they hardly changed a carbonate's.", "The onsets rest on HSE06's gap, which is too narrow in such crystals, and leave out excitons, which lower a real edge and so take back much of that error, or reverse it. In our two tests, that gap lay 0.3 and 0.4 eV above the measured edge of absorption.", "Coordinates of k are in the reciprocal axes of the conventional cell."], "caution": "Some of these results are doubtful; see the notes after them.", "structure": {"cell": {"a": 6.176, "b": 9.284, "c": 11.095, "alpha": 87.82, "beta": 81.42, "gamma": 82.85}, "sites": [["C", "2i", 0.0095, 0.2165, 0.0448], ["C", "2i", 0.1481, 0.262, 0.5931], ["C", "2i", 0.1718, 0.7716, 0.2589], ["C", "2i", 0.1764, 0.4089, 0.5711], ["C", "2i", 0.2595, 0.2008, 0.4839], ["C", "2i", 0.3262, 0.6653, 0.9096], ["H", "2i", 0.0923, 0.3722, 0.9081], ["H", "2i", 0.0987, 0.086, 0.707], ["H", "2i", 0.1864, 0.0281, 0.0965], ["H", "2i", 0.2242, 0.8279, 0.704], ["H", "2i", 0.3081, 0.5884, 0.3655], ["H", "2i", 0.3193, 0.14, 0.9813], ["H", "2i", 0.3714, 0.916, 0.7815], ["H", "2i", 0.3684, 0.4419, 0.1092], ["H", "2i", 0.4224, 0.3234, 0.2311], ["O", "2i", 0.0163, 0.505, 0.7528], ["O", "2i", 0.169, 0.6467, 0.6127], ["O", "2i", 0.2286, 0.9643, 0.5312], ["O", "2i", 0.3595, 0.0211, 0.3451], ["N", "2i", 0.0185, 0.6664, 0.0261], ["N", "2i", 0.0423, 0.1923, 0.6919], ["N", "2i", 0.1168, 0.5271, 0.65], ["N", "2i", 0.1842, 0.1191, 0.0413], ["N", "2i", 0.1844, 0.7848, 0.8791], ["N", "2i", 0.2197, 0.8831, 0.7824], ["N", "2i", 0.2277, 0.5902, -0.0006], ["N", "2i", 0.2697, 0.8437, 0.165], ["N", "2i", 0.2846, 0.0544, 0.451], ["N", "2i", 0.2886, 0.4292, 0.458], ["N", "2i", 0.3213, 0.6699, 0.2973], ["N", "2i", 0.3382, 0.3028, 0.405], ["N", "2i", 0.4636, 0.3562, 0.1424], ["N", "2i", 0.481, 0.7844, 0.1489], ["N", "2i", 0.4842, 0.3204, 0.7742]], "relaxed_in": "r²SCAN+rVV10", "starting_structure": "a measured one from the Crystallography Open Database"}, "values": {"refractive_index_at_long_wavelengths": 1.85, "electronic_permittivity": 3.41, "refractive_index_at_589_nm": 1.93, "refractive_index_at_589_nm_by_polarisation": {"at 32° from a": 1.63, "at 48° from c": 2.06, "at 24° from b": 2.07}, "birefringence_at_long_wavelengths": 0.384, "birefringence_at_589_nm": 0.436, "abbe_number": null, "onset_of_direct_absorption_at_1_per_μm_eV": 3.26, "onset_above_band_gap_eV": 0.96, "onset_of_direct_absorption_at_10_per_μm_eV": 3.35, "direct_absorption_at_589_nm_per_μm": 0, "efficiency_of_an_ideal_solar_cell_0.5_μm_thick_by_direct_absorption_percent": 4.8}, "ground_state": {"method": "r²SCAN+rVV10", "program": "dft", "energy_above_hull_meV_per_atom": 409, "magnetic_order": "none"}, "notes_on_the_results": {"notes": ["Every transition is moved up by 0.96 eV, which makes the least direct gap 2.33 eV, as in HSE06. The band gap in HSE06 is 2.30 eV, and without phonons nothing is absorbed between the two.", "The transition across r²SCAN+rVV10's least direct gap, at the zone-boundary point k = (0.5, 0, 0.5), is forbidden or nearly so: its Kane energy 2|p|²/m is under 0.01 eV. The first transition at that point whose mean Kane energy is 1 eV or more lies 1.80 eV higher.", "Direct absorption that is under 1 per μm, but can still matter in a thick piece, begins at the least direct gap of 2.33 eV.", "Some polarisation reaches 1 per μm at 2.50 eV, but from 2.54 to 2.78 eV none does, and only at 3.36 eV do they all. The first polarisation lies at 11° from c and the last at 38° from a, 44° apart. In between, the strongest absorption falls back to 0.26 per μm, at 3.14 eV.", "Up to 9 eV, the mean ε₂, smoothed by 0.1 eV, has 6 peaks, of which the lowest in energy and the most prominent are 2.8 at 3.4 eV, 2.7 at 4.1 eV, 2.6 at 5.6 eV and 2.6 at 6.7 eV.", "The mean index rises by 0.0792 from 656 to 486 nm, for an Abbe number of 11.7, which doesn't count, since the crystal absorbs at or near those wavelengths.", "Sunlight (AM1.5G) offers 8.9 mA/cm² above the band gap of 2.30 eV, of which a film 500 nm thick on a mirror, with no reflection at its front, absorbs 2.6. With only the radiative loss of a perfect absorber with that gap, a film's efficiency would be 4.8%.", "A weaker band lies below the main absorption, and the onset at 1 per μm may be either's.", "The remaining notes are on the crystal's structure and ground state.", "In our tests on crystals of molecules, so narrow a gap in r²SCAN+rVV10 was typically 25 to 40% narrower than HSE06's, which may itself be too narrow."]}, "run_times": {"this_property": ["HSE06 single point with band energies (68 atoms, 20 k-points, bands at 7 k-points): 51 s on 32 vCPUs (Intel Xeon).", "r²SCAN+rVV10 single point with independent-particle optics (68 atoms, 32 k-points, 289 bands, k·p interpolation between the k-points): 93 s on 16 vCPUs (Intel Xeon).", "r²SCAN+rVV10 single point with independent-particle optics (68 atoms, 32 k-points, 1 k-point for the optics, 80 empty bands): 58 s on 16 vCPUs (Intel Xeon).", "Together these used 67 vCPU-minutes."]}}